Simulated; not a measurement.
{"formula": "MoMnGaC", "space_group": "P6_3mc", "property": "optical response and colour of a metal", "method": {"name": "r²SCAN", "program": "dft", "known_error": "In our tests on 21 metals, its reflectance near 633 nm missed the measured one by 4 percentage points in the median, but by 19 to 28 in copper, TiN and AuAl₂, and in an earlier test by 38 in VN."}, "notes": ["The spectrum is that of independent particles, without local fields or spin–orbit coupling. The free electrons' damping isn't calculated, but taken as 0.1 eV. The transitions between bands are smeared by 0.1 eV, and their lifetimes, which would smooth peaks and dips, are left out.", "A reflectance is a flat surface's at normal incidence, and the colour is that of its mirror reflection in daylight. They and ε are means over polarisations. The film is free-standing and has that mean ε, and the sunlight is AM1.5G. The sphere is far smaller than the wavelength, and a value for a range is a mean over photon energy. The dip is the lowest clear local minimum from 390 to 750 nm, and its place is only rough.", "These are the figures of the magnetic order that is given, and can change much with that order. The plasma energy and colour can be far off if the moments are false.", "The lowest plasmon is taken as the first energy at which ε₁ rises through zero with an ε₂ under 2, or under 5 if that zero is sharp. The strongest peak of energy loss can lie far higher. Over 8 eV ε₁ often grazes zero, so the plasmon can be many eV wide, and another zero could have counted. Its energy hasn't been tested against measurement.", "The remaining notes are on the crystal's structure and ground state.", "r²SCAN can give a metal moments that are too large, or that the real one lacks, and can choose the wrong order."], "values": {"unscreened_plasma_energy_of_free_electrons_eV": 2.96, "least_unscreened_plasma_energy_over_polarisations_eV": 2.24, "polarisation_of_plasmon_and_onset": "across c", "lowest_plasmon_eV": 20.19, "interband_onset_eV": null, "reflectance_percent": {"450 nm": 48, "550 nm": 51, "633 nm": 52, "650 nm": 52}, "permittivity_at_633_nm": {"ε1": 7.9, "ε2": 23}, "dip_in_reflectance": {"wavelength_nm": 410, "reflectance_percent": 46}, "interband_ε2": {"0.5 eV": 9.6, "0.75 eV": 35, "1 eV": 47, "1.25 eV": 29, "1.5 eV": 27, "2 eV": 23, "3 eV": 16, "5 eV": 13}, "colour_CIELAB": {"L*": 77, "a*": 1, "b*": 3, "C*": 3}, "sunlight_absorbed_by_an_opaque_piece_percent": 46, "daylight_through_a_10_nm_film_percent": 21, "width_of_hyperbolic_range_eV": 0.0, "absorption_of_a_small_sphere_in_water_um2_per_um3": {"400 to 700 nm": 11, "700 to 1350 nm": 3.9}, "mean_interband_ε2_from_800_to_2500_nm": 32}, "structure": {"cell": {"a": 2.993, "c": 12.676}, "sites": [["Mo", "2b", "1/3", "2/3", 0], ["Mn", "2b", "1/3", "2/3", 0.3254], ["Ga", "2b", "1/3", "2/3", 0.6673], ["C", "2a", 0, 0, 0.4042]], "relaxed_in": "r²SCAN", "starting_structure": "a calculated one from the Open Quantum Materials Database"}, "ground_state": {"method": "r²SCAN", "program": "dft", "energy_above_hull_meV_per_atom": 54, "magnetic_order": "ferromagnetic"}, "notes_on_the_results": {"notes": ["The free electrons' plasma energy is 2.96 eV (3.3 across c and 2.2 along c). The plasmon is given for light polarised across c, where the crystal conducts best. That polarisation's ε₁ first rises through zero at 0.46 eV, but with an ε₂ of 18 that is too damped to count as a plasmon. The lowest zero that is sharp, or has little loss, is the plasmon at 20.19 eV.", "Up to 8 eV, the mean ε₂ of the transitions between bands has local peaks of 48 at 1.0 eV and 14 at 5.6 eV. For light polarised across c, the ε₂ of the transitions between bands is already over 1 at 0.3 eV, the lowest energy that is looked at, so no onset is given. A clear window, in which it stays under 1 just above the plasmon, is looked for only where the plasmon lies under 5 eV.", "At 633 nm, depending on the polarisation, it reflects 52% across c and 54% along c, a contrast of 2 points.", "The absorption of a small sphere of it in water has no strong, clear peak between 0.5 and 5 eV, but rises to 36 μm² per μm³ by 5 eV. The sphere's plasmon needs ε₁ near −3.5 and a small ε₂.", "From 3.87 eV to 4.47 eV, ε₁ is negative for one polarisation and positive for another, and that is the widest of several such stretches. But to count as hyperbolic it has to be larger in size than ε₂ in both, and no such range is 0.05 eV wide. Within that stretch it comes nearest at 4.08 eV, where ε is −2.1 + 15i across c and 4.4 + 13i along c."]}, "run_times": {"this_property": ["r²SCAN single point with independent-particle optics (8 atoms, 1,156 k-points, 101 bands, k·p interpolation between the k-points, spin-polarised): 4.9 min on 4 vCPUs (Intel Xeon)."]}}